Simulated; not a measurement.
{"formula": "PbBiF5", "space_group": "P1", "property": "band gap", "method": {"name": "HSE06, without phonons or spin–orbit coupling, but for the values that name the coupling", "program": "dft", "known_error": "In our tests on ten halides of Tl or Pb, HSE06 without spin–orbit coupling missed the measured gap by 0.3 eV on average, either way."}, "notes": ["HSE06's band edges were sought on its k-mesh, at points where the ground state's bands lie at or near their edges, and where its own levels pointed to a narrower gap. So a place that symmetry doesn't fix is usually taken from those bands, and is only rough.", "The change that spin–orbit coupling makes to the gap is from HSE06 made self-consistent with it.", "In our tests on five halides of Tl or Pb, HSE06's gap with the coupling was 0.4 to 1.0 eV narrower than the measured one.", "Coordinates of k are in the reciprocal axes of the conventional cell."], "values": {"band_gap_eV": 5.74, "gap_type": "indirect", "valence_top_at": "near k = (−0.6, 0.37, 0.17)", "conduction_bottom_at": "zone-boundary point k = (0, 0.5, −0.5)", "least_direct_gap_eV": 5.83, "least_direct_gap_at": "zone-boundary point k = (0, 0.5, −0.5)", "band_gap_with_spin_orbit_eV": 4.83, "least_direct_gap_with_spin_orbit_eV": 5.06}, "structure": {"cell": {"a": 4.085, "b": 4.306, "c": 7.076, "alpha": 91.45, "beta": 105.4, "gamma": 118.37}, "sites": [["Pb", "1a", 0, 0, 0], ["Bi", "1a", 0.89, 0.365, 0.5252], ["F", "1a", 0.262, 0.0734, 0.3624], ["F", "1a", 0.2951, 0.603, 0.9115], ["F", "1a", 0.5525, 0.2058, 0.737], ["F", "1a", 0.6951, 0.7739, 0.5406], ["F", "1a", 0.7882, 0.3339, 0.1829]], "relaxed_in": "r²SCAN", "starting_structure": "a calculated one from the Materials Project"}, "ground_state": {"method": "r²SCAN", "program": "dft", "energy_above_hull_meV_per_atom": 53, "band_gap_eV": 4.89, "band_gap_with_spin_orbit_eV": 3.98, "magnetic_order": "none"}, "run_times": {"this_property": ["HSE06 single point with band energies, 2 runs (7 atoms): 4 s (32 k-points, bands at 3 k-points) and 17 s (60 k-points, bands at 10 k-points) on 16 vCPUs.", "HSE06+SOC single point with band energies (7 atoms, 32 k-points, bands at 3 k-points): 96 s on 16 vCPUs (Intel Xeon).", "Together these used 31 vCPU-minutes."]}}